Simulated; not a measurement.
{"formula": "SmVO3", "space_group": "P2_1/c", "property": "orbital make-up of the electronic states", "method": {"name": "r²SCAN+U (U = 1 eV on V), with Löwdin's projections of the states", "program": "our DFT code", "known_error": "In our tests on eleven compounds of Cr to Ni, VASP's U, which acts on other orbitals than our DFT code's, gave the d states 1 to 9 points more of the valence edge, in one made the lowest empty state another band's, and moved the d states' centre up by up to 0.4 eV and the anion's p down by up to 0.6 in the five where those were compared, while another choice of orbitals often changes a share by 10 to 60% of itself."}, "notes": ["Our DFT code projects the states on free atoms' orbitals, made orthogonal by Löwdin's method, and our own script averages over energy, so counts and shares are approximate.", "A shell's centre is the mean energy of the middle 80% of its filled states, over all its element's atoms, and its marks are the means around their 10% and 90% points. Its count includes its share of the bonds, so a formally empty shell has one too.", "What a shell has below the lowest energy that is counted, as in the 2s bands of N, O and F, is left out, so its count can be short.", "Energies are from the valence-band top, and states are counted down to −12 eV. A shell may have gaps between its marks, so its centre is a mean and needn't be a level. Weight in a distant band can pull a mark far out, and the centre too.", "The U lowers the filled states of the shell that it acts on and raises the empty ones, so these figures depend on its size.", "The shares of the highest filled and the lowest empty state are means over any states that are degenerate with them. Those within 0.3 eV can differ, since a flatter band nearby can outweigh that state.", "The rest of the states lies in shells that aren't named, such as most elements' outer s, or in no orbital, as between the atoms. Most metals' empty p shells aren't projected on, so their neighbours' counts and shares take in part of that weight.", "The d shell of Sm is wide enough to take in part of the neighbours' states, so its weight in the filled states can be too high.", "The remaining notes are on the crystal's structure and ground state.", "Sm is calculated as trivalent, with its 4f electrons held in the core, so their moment and levels are left out. Its PAW file is pslibrary's, regenerated with an added f projector that was set by agreement with VASP.", "Sm's empty 4f level may really lie below the conduction band, and narrow the gap.", "In our tests on oxides, the gap in r²SCAN with a U missed measured ones by 0.5 eV on average, and was about as often too wide as too narrow.", "r²SCAN+U can choose the wrong magnetic order, or give one to a crystal that really has none.", "With a U, an order of the d orbitals can distort a crystal far more than it really does."], "caution": "The crystal's structure or ground state is in some doubt; see the notes after the results.", "values": {"filled_shells": {"Sm 5d": {"electrons_per_atom": 1.2, "centre_eV": -4.65, "lower_mark_eV": -6.0, "upper_mark_eV": -2.8}, "V 3d": {"electrons_per_atom": 3.1, "centre_eV": -2.43, "lower_mark_eV": -5.6, "upper_mark_eV": -0.1}, "O 2p": {"electrons_per_atom": 5.0, "centre_eV": -4.12, "lower_mark_eV": -5.8, "upper_mark_eV": -2.6}}, "shares_within_0.3_eV_of_the_valence_band_top_percent": {"V 3d": 76, "O 2p": 21, "Sm 5d": 2, "the rest": 1}, "shares_within_0.3_eV_of_the_conduction_band_bottom_percent": {"V 3d": 83, "O 2p": 12, "Sm 5d": 3, "the rest": 1}, "shares_of_the_highest_filled_state_percent": {"V 3d": 73, "O 2p": 24, "Sm 5d": 1, "the rest": 1}, "shares_of_the_lowest_empty_state_percent": {"V 3d": 88, "O 2p": 7, "Sm 5d": 4, "the rest": 1}}, "structure": {"cell": {"a": 7.611, "b": 5.384, "c": 5.682, "beta": 90.17}, "sites": [["Sm", "4e", 0.2499, 0.018, 0.4362], ["V", "2a", 0, 0, 0], ["V", "2b", 0.5, 0, 0], ["O", "4e", 0.0497, 0.2022, 0.6953], ["O", "4e", 0.2502, 0.5965, 0.5288], ["O", "4e", 0.4483, 0.1925, 0.7068]], "relaxed_in": "r²SCAN+U (U = 1 eV on V)", "starting_structure": "a calculated one from the Materials Project"}, "ground_state": {"method": "r²SCAN+U", "program": "our DFT code", "energy_above_hull_meV_per_atom": 0, "magnetic_order_without_4f_moments": "antiferromagnetic"}, "notes_on_the_results": {"notes": ["The remaining notes are on the crystal's structure and ground state.", "The crystal's structure is within 0.1 Å of space group Pnma.", "The crystal's relaxation began in space group Pnma with 20 atoms in the primitive cell, and didn't keep that symmetry.", "The electrons with a U may settle in several states, and this is the lowest that a search found in this cell."]}, "run_times": {"this_property": ["Our DFT code, r²SCAN+U single point with density of states (20 atoms, 100 k-points, 880-point k-mesh for the density of states, spin-polarised): 6.0 min on 16 vCPUs (Intel Xeon)."]}}